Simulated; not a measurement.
{"film": "porous organosilicate glass (SiCOH) with two methyl groups to three Si", "guest": "Zr", "charge": "+1", "method": "Plane-wave PAW DFT in our DFT code, at Γ, in fixed periodic cells with one added atom of the guest. Many starts were proposed by a learned potential, and r²SCAN found every structure here, with a cutoff of 330 eV, coarse grids and a held total spin. Energies are single points at those structures, with a free spin and the program's search for lower electronic states, in r²SCAN, r²SCAN+rVV10 and PBEsol at 570 eV, and in HSE06 and DD-PBE0 at 510 eV. (The cutoffs are smooth, and the program's warnings quote their upper ends, 10% higher.) Another method may prefer another site, spin or path than r²SCAN's. DD-PBE0 is PBE0 with 1/ε∞ of exact exchange, here 0.54. A full shell with a wide gap was tested for a magnetic state only in r²SCAN. There is no spin–orbit coupling, and no thermal or zero-point term. A cell's highest filled and lowest empty Kohn–Sham levels are given where they lie at the guest, shifted for its images, which can put them outside the gap.", "cells": "The film is modelled by 5 periodic cells, with no surface, which were chosen from 12 for a low energy and a wide gap. Each was built from chosen groups, with no dangling bond, by Wooten, Winer and Weaire's bond switching on our own rough springs, at a chosen 1.12 g/cm³ and around a pore about 1 nm wide, so its chemistry is assumed, and a deposited film has more defects. The learned potential PET-MAD-S 1.6 then relaxed each, with or without a brief anneal, and kept whichever of 50 or more local disturbances lowered it, and r²SCAN+rVV10 relaxed it to zero stress. This record uses 3 of them.", "check_against_measurements": "This film and charge haven't been checked. In the method's main check, which it missed, singly charged ions' barriers in SiO₂ and As₂Se₃ were about a quarter too low. Six looser comparisons were from 56% too low to 31% too high, and four disputed or doubtful measurements were missed by factors of 2 to 9.", "known_errors": "Cells' barriers scatter by a median 21% of their mean. A missed chain leaves a barrier too high, and a missed site too low. Searched twice as hard from another seed, 11 barriers under 2.8 eV moved by a mean of 7% (37% at worst). Higher ones are usually too high: 11 moved by a mean of 12% (39% at worst), mostly downwards. The RPA, at r²SCAN's structures, differed from 113 full shells' barriers by a mean of 4%, and VASP's r²SCAN from 14 barriers by 1%. In cells four times as large, 9 barriers at charge +1 moved by a mean of 1.4%, and 3 other saddles weren't found again. Real films have rarer and deeper traps, and other defects, than a few small cells do.", "film_alone": {"atoms_in_a_cell": {"Si": 27, "C": 18, "O": 45, "H": 54}, "density_g_per_cm3": 1.29, "r²SCAN_permittivity_at_Γ_as_a_median_of_three_cells": {"static": 2.59, "optical": 1.85}, "gap_at_Γ_eV": {"r²SCAN": 6.39, "r²SCAN+rVV10": 6.26, "PBEsol": 5.65, "HSE06": 7.02, "DD-PBE0": 10.24}}, "definitions": "A cell's barrier is the highest top on the lowest chain of hops found that takes the guest from its lowest site to a site at least 10 Å away, and counts from the lowest site. The search, in r²SCAN, pulled the guest from the low sites in many directions, ran elastic bands between some of them, converged the saddles that mattered, and relaxed to both sides of each. The other methods were run only at the first site and r²SCAN's one or two highest tops, so they can miss their own highest. It's that atom's own barrier, with no field and no other defect. The charge is the whole cell's, and the barrier has no correction for its images. The film's strain energy is that of its atoms as they stand, with the guest taken away, over the untouched film. Its lasting change compares the last site with the first, each emptied and relaxed. Two of the film's atoms count as bonded up to 0.33 Å over their covalent radii's sum, unless both are Si, Ge, B or P and they share two or more N, O or C neighbours. A bond is listed as broken or made only if their distance also changes by over 0.5 Å, and a metal's contacts with metals, Si or Ge aren't listed.", "this_charge's_mean_energy_over_the_stablest_at_mid-gap_eV": {"r²SCAN": 0.92, "HSE06": 0.59}, "mean_barrier_eV": {"r²SCAN": 2.45, "r²SCAN+rVV10": 2.47, "PBEsol": 2.63, "HSE06": 2.51, "DD-PBE0": 2.51}, "methods_spread_percent_of_r²SCAN's": 7, "methods_agree_on_the_cells'_order": false, "rates": {"about": "log₁₀ of the rate a second of such a move, from each method's mean barrier, with an assumed prefactor of 10¹³ a second, no field, and the film and the charge unchanged. An error of 0.2 eV is 1.5 powers of ten at 400 °C.", "100 °C": {"r²SCAN": -20.1, "r²SCAN+rVV10": -20.4, "PBEsol": -22.5, "HSE06": -20.9, "DD-PBE0": -20.9, "r²SCAN's_slowest_and_fastest_cells": [-21.1, -18.2]}, "400 °C": {"r²SCAN": -5.3, "r²SCAN+rVV10": -5.5, "PBEsol": -6.7, "HSE06": -5.8, "DD-PBE0": -5.8, "r²SCAN's_slowest_and_fastest_cells": [-5.9, -4.3]}}, "by_cell": {"cell 1": {"search": "278 pulls (11 of them drawing together atoms of the film that had lost a bond) and 13 bands met 231 sites and 13 converged saddles, in 18,512 force calls, of which the last 4,190 gained little or nothing.", "barrier_eV": {"r²SCAN": 2.53, "r²SCAN+rVV10": 2.54, "PBEsol": 2.43, "HSE06": 2.57, "DD-PBE0": 2.85}, "r²SCAN": {"lowest_site": {"film's_bonds_changed": {"broken": {"C–H": 1}}, "neighbours_Å": "H 1.87, C 2.22, O 2.31, O 2.33, O 2.41, O 2.60", "guest's_Bader_charge_e": 1.96, "cell's_moment_μB": 1.0, "guest's_Hirshfeld_moment_μB": 0.79, "highest_filled_level": {"over_the_film's_valence_edge_eV": 2.81, "share_on_the_guest": 0.67}, "lowest_empty_level": {"over_the_film's_valence_edge_eV": 4.32, "share_on_the_guest": 0.67}, "film's_strain_energy_eV": 6.02, "atoms_within_3.6_Å_of_the_guest_xyz": "H -1.03 -0.68 1.41; C 0.29 2.12 0.57; O 1.65 -0.99 1.27; O -1.36 -0.18 -1.88; O 1.32 -1.72 -1.04; H -0.54 2.15 1.31; O 0.89 0.77 -2.32; H 1.22 2.15 1.14; Si 2.56 -1.72 0.08; Si -0.25 -0.08 -3.12; H -3.33 -0.95 0.43; Si -3.03 0.10 -1.77; Si 1.51 -1.38 2.88; Si 0.14 3.54 -0.58"}, "highest_top": {"distance_from_the_lowest_site_Å": 5.1, "film's_bonds_changed_since_then": "none", "neighbours_Å": "H 1.88, O 2.32, O 2.35, O 2.51", "guest's_Bader_charge_e": 1.34, "cell's_moment_μB": 1.0, "guest's_Hirshfeld_moment_μB": 0.83, "highest_filled_level": {"over_the_film's_valence_edge_eV": 2.9, "share_on_the_guest": 0.43}, "lowest_empty_level": {"over_the_film's_valence_edge_eV": 4.13, "share_on_the_guest": 0.57}, "film's_strain_energy_eV": 2.26, "atoms_within_3.6_Å_of_the_guest_xyz": "H -0.66 -1.40 -1.06; O 0.45 2.03 -1.02; O 1.18 -0.02 2.03; C 0.34 -1.26 -2.04; O -0.04 2.04 1.46; H 1.41 -1.06 -1.83; Si 0.45 3.07 0.29; Si 0.47 1.26 2.83; H 0.29 -2.35 -2.18; Si 2.60 -0.88 1.87; O -0.40 -2.64 2.01; O 2.10 -2.29 1.23; H 3.42 0.26 -0.16"}, "hops": [{"top_eV": 0.62, "top_is": "the highest point of a pull or a band, as no saddle converged", "neighbours_at_the_top_Å": "H 1.86, C 2.22, O 2.23, O 2.38, O 2.43", "next_site_eV": 0.42, "neighbours_there_Å": "H 1.86, C 2.24, O 2.26, O 2.32, O 2.52, O 2.85", "guest_moves_Å": 0.6, "film's_largest_move_Å": 0.7}, {"top_eV": 1.43, "top_is": "the highest point of a pull or a band, as no saddle converged", "neighbours_at_the_top_Å": "H 1.84, C 2.20, O 2.35, O 2.72, O 2.73", "next_site_eV": 0.62, "neighbours_there_Å": "H 1.85, C 2.24, O 2.31, O 2.36, O 2.52", "guest_moves_Å": 4.9, "film's_largest_move_Å": 4.7, "lesser_sites_passed": 2}, {"top_eV": 2.53, "neighbours_at_the_top_Å": "H 1.88, O 2.32, O 2.35, O 2.51", "next_site_eV": 1.78, "neighbours_there_Å": "H 2.30, H 2.32, O 2.32, O 2.33, O 2.42", "guest_moves_Å": 0.3, "film's_largest_move_Å": 2.2}, {"top_eV": 2.13, "neighbours_at_the_top_Å": "O 2.32, O 2.38, O 2.65", "next_site_eV": 1.38, "neighbours_there_Å": "H 2.24, H 2.28, O 2.44, O 2.46, O 2.47, O 2.63", "guest_moves_Å": 4.4, "film's_largest_move_Å": 1.9, "lesser_sites_passed": 2}, {"top_eV": 1.88, "top_is": "the highest point of a pull or a band, as no saddle converged", "neighbours_at_the_top_Å": "O 2.42, O 2.48, O 2.52, O 2.62, H 2.63", "next_site_eV": 1.52, "neighbours_there_Å": "H 2.23, O 2.36, H 2.37, O 2.37, O 2.39", "guest_moves_Å": 2.3, "film's_largest_move_Å": 2.5, "lesser_sites_passed": 3}], "film's_bonds_changed_at_the_end": {"made": {"C–H": 1}}, "lasting_change_in_the_film_eV": -0.08}}, "cell 2": {"search": "244 pulls (6 of them drawing together atoms of the film that had lost a bond) and 11 bands met 219 sites and 13 converged saddles, in 15,735 force calls, of which the last 3,933 gained little or nothing.", "barrier_eV": {"r²SCAN": 2.52, "r²SCAN+rVV10": 2.56, "PBEsol": 2.61, "HSE06": 2.54, "DD-PBE0": 2.55}, "r²SCAN": {"lowest_site": {"film's_bonds_changed": {"broken": {"C–H": 1}}, "neighbours_Å": "H 1.87, C 2.29, O 2.31, O 2.32, O 2.43, O 2.54, O 2.78", "guest's_Bader_charge_e": 1.95, "cell's_moment_μB": 1.0, "guest's_Hirshfeld_moment_μB": 0.78, "highest_filled_level": {"over_the_film's_valence_edge_eV": 2.87, "share_on_the_guest": 0.68}, "lowest_empty_level": {"over_the_film's_valence_edge_eV": 4.24, "share_on_the_guest": 0.64}, "film's_strain_energy_eV": 6.19, "atoms_within_3.6_Å_of_the_guest_xyz": "H -1.04 -1.16 1.04; C 0.25 -1.27 -1.89; O -1.61 1.48 0.74; O 2.10 0.81 0.58; O 1.77 -1.65 0.25; O 0.69 2.31 -0.79; H -0.68 -1.85 -1.84; O 0.01 0.96 2.61; Si 2.57 -0.65 1.24; H 0.32 -0.83 -2.89; Si 1.66 -2.26 -1.34; Si 2.20 2.33 -0.09; Si -1.36 1.80 2.38; Si -2.66 2.17 -0.35; O 1.97 -0.77 2.72"}, "highest_top": {"distance_from_the_lowest_site_Å": 9.9, "film's_bonds_changed_since_then": {"made": {"C–H": 1}}, "neighbours_Å": "H 2.13, H 2.21, O 2.33, H 2.35, H 2.58, O 2.79", "guest's_Bader_charge_e": 1.05, "cell's_moment_μB": 3.0, "guest's_Hirshfeld_moment_μB": 2.29, "highest_filled_level": {"over_the_film's_valence_edge_eV": 2.89, "share_on_the_guest": 0.67}, "lowest_empty_level": {"over_the_film's_valence_edge_eV": 3.97, "share_on_the_guest": 0.44}, "film's_strain_energy_eV": 0.78, "atoms_within_3.6_Å_of_the_guest_xyz": "H -1.28 1.59 0.61; H 1.39 -1.66 -0.41; O -1.80 -1.30 -0.72; H 0.88 -1.69 1.37; C 1.72 -1.72 0.65; H -0.30 0.02 2.56; C -2.32 1.28 0.24; Si -2.47 0.15 -1.19; O -1.41 0.66 -2.31; H 2.48 -0.98 0.90; H 1.28 0.90 2.45; H 0.78 -1.42 -2.53; C 0.46 0.59 3.12; H -2.87 0.92 1.12; H -2.73 2.26 -0.04"}, "hops": [{"top_eV": 1.94, "neighbours_at_the_top_Å": "H 2.04, H 2.06, C 2.18, O 2.38, O 2.39, O 2.53, O 2.54, O 2.66", "next_site_eV": 1.31, "neighbours_there_Å": "H 2.18, O 2.33, O 2.36, H 2.42, O 2.62, O 2.65", "guest_moves_Å": 1.0, "film's_largest_move_Å": 2.8, "lesser_sites_passed": 1}, {"top_eV": 1.99, "neighbours_at_the_top_Å": "H 2.17, O 2.31, H 2.40", "next_site_eV": 1.64, "neighbours_there_Å": "O 2.31, H 2.34, O 2.36, H 2.38", "guest_moves_Å": 4.8, "film's_largest_move_Å": 3.2, "lesser_sites_passed": 2}, {"top_eV": 1.95, "neighbours_at_the_top_Å": "O 2.24, O 2.35, O 2.86", "next_site_eV": 1.77, "neighbours_there_Å": "O 2.33, O 2.34, O 2.42", "guest_moves_Å": 1.9, "film's_largest_move_Å": 1.3}, {"top_eV": 2.09, "neighbours_at_the_top_Å": "O 2.27, O 2.29", "next_site_eV": 1.75, "neighbours_there_Å": "O 2.23, H 2.23, H 2.31, O 2.35", "guest_moves_Å": 3.3, "film's_largest_move_Å": 1.6, "lesser_sites_passed": 2}, {"top_eV": 2.26, "neighbours_at_the_top_Å": "H 2.19, H 2.24, O 2.29, H 2.30, H 2.43, H 2.55, H 2.59", "next_site_eV": 1.98, "neighbours_there_Å": "H 2.17, H 2.19, H 2.21, O 2.24, H 2.33, H 2.54", "guest_moves_Å": 1.3, "film's_largest_move_Å": 2.0}, {"top_eV": 2.52, "neighbours_at_the_top_Å": "H 2.13, H 2.21, O 2.33, H 2.35, H 2.58, O 2.79", "next_site_eV": 2.43, "neighbours_there_Å": "H 2.13, H 2.20, H 2.22, O 2.38, O 2.39", "guest_moves_Å": 2.2, "film's_largest_move_Å": 1.1}], "film's_bonds_changed_at_the_end": {"made": {"C–H": 1}}, "lasting_change_in_the_film_eV": 0.0}}, "cell 3": {"search": "410 pulls (27 of them drawing together atoms of the film that had lost a bond) and 13 bands met 292 sites and 15 converged saddles, in 22,604 force calls, of which the last 4,196 gained little or nothing.", "barrier_eV": {"r²SCAN": 2.31, "r²SCAN+rVV10": 2.31, "PBEsol": 2.86, "HSE06": 2.42, "DD-PBE0": 2.13}, "r²SCAN": {"lowest_site": {"film's_bonds_changed": {"broken": {"Si–O": 1}}, "neighbours_Å": "O 1.93, H 2.30, O 2.35, O 2.35, O 2.55, H 2.63, Si 2.69", "guest's_Bader_charge_e": 1.87, "cell's_moment_μB": 1.0, "guest's_Hirshfeld_moment_μB": 0.76, "highest_filled_level": {"over_the_film's_valence_edge_eV": 1.95, "share_on_the_guest": 0.67}, "lowest_empty_level": {"over_the_film's_valence_edge_eV": 3.94, "share_on_the_guest": 0.62}, "film's_strain_energy_eV": 6.61, "atoms_within_3.6_Å_of_the_guest_xyz": "O 1.26 -0.57 -1.35; H 1.46 1.54 0.88; O -0.51 0.59 2.21; O -2.06 -1.14 -0.04; O -2.12 1.33 0.47; H 0.36 2.60 -0.17; Si 0.50 -2.18 1.50; C 1.28 2.53 0.41; Si -2.97 0.19 -0.40; Si -1.95 1.42 2.14; Si 2.60 -1.49 -1.62; O -2.81 0.52 -1.94; Si 0.43 -0.08 3.44; O -0.92 -3.04 1.40; O 0.60 -1.65 3.09; Si -2.37 -2.53 0.92"}, "highest_top": {"distance_from_the_lowest_site_Å": 9.1, "film's_bonds_changed_since_then": {"made": {"Si–O": 1}}, "neighbours_Å": "O 2.30, O 2.43, O 2.57", "guest's_Bader_charge_e": 0.98, "cell's_moment_μB": 3.0, "guest's_Hirshfeld_moment_μB": 2.43, "highest_filled_level": {"over_the_film's_valence_edge_eV": 2.83, "share_on_the_guest": 0.75}, "lowest_empty_level": {"over_the_film's_valence_edge_eV": 3.96, "share_on_the_guest": 0.65}, "film's_strain_energy_eV": 0.94, "atoms_within_3.6_Å_of_the_guest_xyz": "O 2.02 -0.12 1.09; O 1.06 -0.59 -2.11; O 1.38 -2.16 -0.19; H -1.01 0.94 2.44; Si 0.89 -2.22 -1.76; H -2.48 0.17 1.73; H -1.51 -2.36 -1.22; H -1.62 -0.02 -2.68; Si 2.69 -1.60 0.67; C -2.01 0.54 2.66; Si 2.41 1.02 2.26; H 0.89 2.89 1.70; C -0.82 -2.87 -1.90"}, "hops": [{"top_eV": 0.51, "top_is": "the highest point of a pull or a band, as no saddle converged", "neighbours_at_the_top_Å": "O 1.90, O 2.30, O 2.50, Si 2.73, O 2.99", "next_site_eV": 0.27, "neighbours_there_Å": "O 1.91, O 2.27, O 2.34, Si 2.79", "guest_moves_Å": 1.5, "film's_largest_move_Å": 2.5}, {"top_eV": 2.2, "neighbours_at_the_top_Å": "O 2.09, O 2.29, O 2.30", "next_site_eV": 1.57, "neighbours_there_Å": "H 2.28, H 2.29, O 2.31, O 2.42, O 2.47", "guest_moves_Å": 1.1, "film's_largest_move_Å": 2.3, "lesser_sites_passed": 1}, {"top_eV": 2.1, "neighbours_at_the_top_Å": "O 2.33, O 2.43, O 2.43", "next_site_eV": 1.91, "neighbours_there_Å": "O 2.27, O 2.40, O 2.41", "guest_moves_Å": 3.1, "film's_largest_move_Å": 2.1, "lesser_sites_passed": 2}, {"top_eV": 2.23, "neighbours_at_the_top_Å": "H 2.18, O 2.25, H 2.48, H 2.51, O 2.61", "next_site_eV": 2.18, "neighbours_there_Å": "H 2.17, O 2.26, O 2.43, H 2.45", "guest_moves_Å": 3.3, "film's_largest_move_Å": 1.7, "lesser_sites_passed": 1}, {"top_eV": 2.31, "neighbours_at_the_top_Å": "O 2.30, O 2.43, O 2.57", "next_site_eV": 2.08, "neighbours_there_Å": "H 2.26, O 2.28, O 2.34, H 2.52", "guest_moves_Å": 2.6, "film's_largest_move_Å": 1.1, "lesser_sites_passed": 1}, {"top_eV": 2.25, "neighbours_at_the_top_Å": "H 2.23, O 2.29, H 2.36, H 2.37, H 2.47", "next_site_eV": 2.07, "neighbours_there_Å": "H 2.28, H 2.43, H 2.49, O 2.50, H 2.54, O 2.55", "guest_moves_Å": 1.5, "film's_largest_move_Å": 1.5, "lesser_sites_passed": 1}], "film's_bonds_changed_at_the_end": {"made": {"Si–O": 1}}, "lasting_change_in_the_film_eV": 0.0}}}, "doubts": ["Some of these results are doubtful; see the notes after them."], "notes_on_the_results": {"doubts": ["In the single step over the highest top in cell 1, one of the film's atoms moves 2.2 Å, and the guest only 0.3 Å. That may be what frees the guest, or a lower chain may avoid it.", "At the highest top in cell 2, the state in r²SCAN, r²SCAN+rVV10, PBEsol, HSE06 and DD-PBE0 has a moment of about 3 μB, but the structure was found with 1.", "At the highest top in cell 3, the state in r²SCAN, r²SCAN+rVV10, PBEsol, HSE06 and DD-PBE0 has a moment of about 3 μB, but the structure was found with 1.", "In cell 3 the single points put the barrier far from the search's own, so an electronic state probably differs."]}, "run_times": ["further relaxations at one charge, in r²SCAN at the searches' cutoff, in our DFT code, 3 runs (145 atoms): 194 to 249 s each on one H100.", "a stretch of the search for hops, in r²SCAN at the searches' cutoff, in our DFT code, 8 runs (145 atoms): 349 to 4,260 s each on one H100.", "searches for saddles and their ends with a learned potential, and not DFT, 6 runs (145 atoms): 464 to 994 s each on one shared H100.", "single points in r²SCAN, with the search for lower states, in our DFT code, 10 runs (144 to 145 atoms): 109 to 1,856 s each on 8 vCPUs (AMD EPYC 9755).", "single points in r²SCAN, then r²SCAN+rVV10, then PBEsol, with the search for lower states, in our DFT code, 7 runs (145 atoms): 216 to 584 s each on 8 vCPUs (AMD EPYC 9755).", "single points in HSE06, then DD-PBE0, with the search for lower states, in our DFT code, 7 runs (145 atoms): 37 to 91 s each on one H100.", "relaxations of the film with the guest taken out, in r²SCAN at the searches' cutoff, in our DFT code, 3 runs (144 atoms): 340 to 433 s each on 4 vCPUs (AMD EPYC 9755)."]}